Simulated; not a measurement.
{"formula": "FeTa2F12", "space_group": "P-1", "property": "orbital make-up of the electronic states", "method": {"name": "r²SCAN+U+rVV10 (U = 2.5 eV on Fe), with Löwdin's projections of the states", "program": "our DFT code", "known_error": "In our tests on eleven compounds of Cr to Ni, VASP's U, which acts on other orbitals than our DFT code's, gave the d states 1 to 9 points more of the valence edge, in one made the lowest empty state another band's, and moved the d states' centre up by up to 0.4 eV and the anion's p down by up to 0.6 in the five where those were compared, while another choice of orbitals often changes a share by 10 to 60% of itself."}, "notes": ["Our DFT code projects the states on free atoms' orbitals, made orthogonal by Löwdin's method, and our own script averages over energy, so counts and shares are approximate.", "A shell's centre is the mean energy of the middle 80% of its filled states, over all its element's atoms, and its marks are the means around their 10% and 90% points. Its count includes its share of the bonds, so a formally empty shell has one too.", "What a shell has below the lowest energy that is counted, as in the 2s bands of N, O and F, is left out, so its count can be short.", "Energies are from the valence-band top, and states are counted down to −12 eV. A shell may have gaps between its marks, so its centre is a mean and needn't be a level. Weight in a distant band can pull a mark far out, and the centre too.", "The U lowers the filled states of the shell that it acts on and raises the empty ones, so these figures depend on its size.", "The shares of the highest filled and the lowest empty state are means over any states that are degenerate with them. Those within 0.3 eV can differ, since a flatter band nearby can outweigh that state.", "The rest of the states lies in shells that aren't named, such as most elements' outer s, or in no orbital, as between the atoms. Most metals' empty p shells aren't projected on, so their neighbours' counts and shares take in part of that weight.", "These states are calculated without spin–orbit coupling, which would split Ta 5d.", "The remaining notes are on the crystal's structure and ground state.", "In our tests on five chlorides and bromides, the gap in r²SCAN with a U was up to 1.5 eV too narrow. We have tested no fluoride, whose gap may be several eV too narrow.", "r²SCAN+U+rVV10 can choose the wrong magnetic order, or give one to a crystal that really has none."], "caution": "The crystal's structure or ground state is in some doubt; see the notes after the results.", "structure": {"cell": {"a": 4.951, "b": 5.443, "c": 8.731, "alpha": 74.61, "beta": 90.15, "gamma": 63.06}, "sites": [["Fe", "1a", 0, 0, 0], ["Ta", "2i", 0.2586, 0.517, 0.7266], ["F", "2i", 0.0323, 0.2608, 0.4528], ["F", "2i", 0.0061, 0.7308, 0.8663], ["F", "2i", 0.0719, 0.2655, 0.7994], ["F", "2i", 0.4511, 0.742, 0.0688], ["F", "2i", 0.4515, 0.7441, 0.71], ["F", "2i", 0.4608, 0.7357, 0.3711]], "relaxed_in": "r²SCAN+U+rVV10 (U = 2.5 eV on Fe)", "starting_structure": "a guess, made by putting other elements into another crystal's structure, and relaxing or resizing it with learned potentials"}, "values": {"filled_shells": {"Fe 3d": {"electrons_per_atom": 6.1, "centre_eV": -3.24, "lower_mark_eV": -6.7, "upper_mark_eV": -0.3}, "Ta 5d": {"electrons_per_atom": 2.0, "centre_eV": -6.69, "lower_mark_eV": -7.6, "upper_mark_eV": -5.4}, "F 2p": {"electrons_per_atom": 5.5, "centre_eV": -5.3, "lower_mark_eV": -7.3, "upper_mark_eV": -4.1}}, "shares_within_0.3_eV_of_the_valence_band_top_percent": {"Fe 3d": 94, "F 2p": 5, "Ta 5d": 1}, "shares_within_0.3_eV_of_the_conduction_band_bottom_percent": {"Ta 5d": 69, "F 2p": 20, "Fe 3d": 6, "the rest": 5}, "shares_of_the_highest_filled_state_percent": {"Fe 3d": 94, "F 2p": 6}, "shares_of_the_lowest_empty_state_percent": {"Ta 5d": 60, "Fe 3d": 19, "F 2p": 15, "the rest": 5}, "other_spins_edge_below_the_valence_band_top_eV": 2.08, "other_spins_edge_above_the_conduction_band_bottom_eV": 0.11, "top_and_bottom_have_opposite_spins": false}, "ground_state": {"method": "r²SCAN+U+rVV10", "program": "our DFT code", "energy_above_hull_meV_per_atom": 0, "magnetic_order": "ferromagnetic", "kind_of_order_is_decided_in_this_method": false}, "notes_on_the_results": {"notes": ["The remaining notes are on the crystal's structure and ground state.", "The magnetic order is undecided, since the lowest states are too close to rank with confidence.", "The gap depends on the order: in r²SCAN+U+rVV10 and on the same k-points, another state, with opposed spins and no net moment, has a gap that is 0.05 eV wider.", "The electrons with a U may settle in several states, and this is the lowest that a search found in this cell."]}, "run_times": {"this_property": ["Our DFT code, r²SCAN+U+rVV10 single point with density of states (15 atoms, 108 k-points, 1,092-point k-mesh for the density of states, spin-polarised): 82 s on 16 vCPUs (AMD EPYC)."]}}